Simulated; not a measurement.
{"formula": "Y4Ni3MnO12", "space_group": "P-1", "property": "a calculation that gave no result", "of": {"calculation": "a fit to the energies of spin orders", "settings": {"transition": "Curie"}}, "method": {"name": "a fit to the energies of spin orders, for the crystal as relaxed in r²SCAN+U (U = 2.4 eV on Ni and 1.7 eV on Mn)", "program": "The DFT code for the ground state"}, "notes": ["Those differ slightly, which adds to the error of any difference between the runs, and can by itself fail a check.", "The remaining notes are on the crystal's structure and ground state.", "In our tests on oxides, the gap in r²SCAN with a U missed measured ones by 0.5 eV on average, and was about as often too wide as too narrow.", "r²SCAN+U can choose the wrong magnetic order, or give one to a crystal that really has none."], "caution": "The crystal's structure or ground state is in some doubt; see the notes after the results.", "structure": {"cell": {"a": 5.206, "b": 5.526, "c": 7.458, "alpha": 89.68, "beta": 89.76, "gamma": 89.92}, "sites": [["Y", "2i", 0.0171, 0.573, 0.2484], ["Y", "2i", 0.4797, 0.07, 0.247], ["Ni", "1a", 0, 0, 0], ["Ni", "1b", 0, 0, 0.5], ["Ni", "1e", 0.5, 0.5, 0], ["Mn", "1h", 0.5, 0.5, 0.5], ["O", "2i", 0.1041, 0.0322, 0.7577], ["O", "2i", 0.1857, 0.2929, 0.0534], ["O", "2i", 0.2019, 0.3126, 0.45], ["O", "2i", 0.2973, 0.8096, 0.0505], ["O", "2i", 0.3164, 0.7924, 0.4453], ["O", "2i", 0.3986, 0.5328, 0.7432]], "relaxed_in": "r²SCAN+U (U = 2.4 eV on Ni and 1.7 eV on Mn)", "starting_structure": "a guess, made by putting other elements into another crystal's structure, and relaxing or resizing it with learned potentials"}, "ground_state": {"method": "r²SCAN+U", "program": "dft", "energy_above_hull_meV_per_atom": 0, "magnetic_order": "ferromagnetic"}, "notes_on_the_results": {"notes": ["The calculation in r²SCAN+U (U = 2.4 eV on Ni and 1.7 eV on Mn) gave no ordering temperature. The couplings were to be fitted to the energies of collinear orders. 12 runs were made, in cells of up to 40 atoms, of which 9 are left out, for moments that changed their sizes or directions. The k-meshes have 48 to 96 points. That leaves too few to fix the couplings, so there are no values. Spins that turn over or change size with their order don't follow a Heisenberg model.", "The remaining notes are on the crystal's structure and ground state.", "The gap depends on the magnetic order: on the k-points of the final runs in r²SCAN+U, an order with opposed spins at +11.2 meV per Ni or Mn atom has a gap about 0.3 eV wider than the given order's."]}, "run_times": {"this_calculation": ["r²SCAN+U single point, 4 runs (spin-polarised): from 43 s (20 atoms, 96 k-points) to 65 s (40 atoms, 48 k-points) on 16 vCPUs (AMD EPYC), summing to 3.4 min.", "r²SCAN+U single point, 8 runs (spin-polarised): from 13 s (20 atoms, 96 k-points) to 67 s (40 atoms, 48 k-points) on 16 vCPUs (AMD EPYC), summing to 4.6 min.", "Together these used 2.1 vCPU-hours."]}}